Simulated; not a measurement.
{"material": "amorphous SiO₂/largely crystalline HfO₂ with an oxide layer of 75% Be and 25% Y", "family": "dipole layers between amorphous silica and largely crystalline hafnia", "design": {"dopant": "Be", "codopant": "Y", "share": 25}, "added_cations_1e14_per_cm2": {"Be": 5.44, "Y": 1.81}, "method": "Learned potentials made this structure. NEP89 quenched the two films, and PET-MAD relaxed them, and then, with every mass set to 25 u, melted the middle of the stack at 5000 K, held it at 3200 K for 4.5 ps, cooled it to 1400 K in 9 ps and then to 100 K, and relaxed it. r²SCAN at 500 eV (PAW, Γ point, dipole correction) then relaxed it for up to 12 steps, towards 0.12 eV/Å. Atoms tagged 0 stayed where the potentials put them, and those tagged 2 moved as one body. The undoped stacks' and crystalline oxides' values were calculated beforehand in the DFT code, with the same PAW files. A threshold shift is the vacuum step of a blank, which is the same stack with a layer of HfO₂, less this stack's.", "check_against_measurements": "This method missed its check: for six elements, differences between mean shifts were 0.32 V off, where 0.25 was allowed and predicting no change gives 0.44. That supports a large change's direction, and not its size. The other quantities are unchecked. No measured shift was compared for Be. Measured with Y alone, in other stacks: −0.14 V for 0.1 nm of its oxide, and −0.22 V for 0.7 nm (Zheng et al., IEEE Transactions on Electron Devices, 2022).", "limits": "There is no silicon channel, gate metal or fixed charge, and the layer was put at the interface by hand. The potentials have no explicit long-range electrostatics. PET-MAD's energies favour large dipoles more than r²SCAN's do, so it probably exaggerates differences between layers. The slab's free faces can set its gap. The melt's height is fixed by an assumed volume for each oxide, which the added thickness mostly repeats.", "note": "This is one small glass. Its step scatters from glass to glass by 0.6 to 1.2 V, depending on the layer, so only the mean of many is a prediction. A state's shares are as the DFT code divides it among the atoms, and another division would give other shares.", "zero_of_the_shifts": "The blank only adds HfO₂ to HfO₂, which should shift nothing, yet its vacuum step lies 0.26 ± 0.05 V from that of the stack with no layer, for an unknown cause. So the zero of these shifts is unsure by about that much, and those from the blank were mostly more negative than the measured ones. This layer's mean shift is negative from the blank and positive from the stack with no layer, so the calculation doesn't show which way it moves a threshold.", "threshold_shift_of_all_cells_V": {"mean": -0.084, "standard_error": 0.073, "cells": 128, "mean_from_the_stack_with_no_layer": 0.18}, "r2SCAN": {"vacuum_step_hafnia_less_silica_eV": -1.595, "slab_gap_eV": 3.5, "highest_filled_state_shares": {"Si": 0.02, "O": 0.94, "Hf": 0.0, "Be": 0.04, "Y": 0.0}, "lowest_empty_state_shares": {"Si": 0.0, "O": 0.4, "Hf": 0.6, "Be": 0.0, "Y": 0.0}, "threshold_shift_V": 0.069, "largest_force_left_eV_per_angstrom": 0.065, "dopants": {"Be": {"effective_coordination_number": 2.97, "oxygen_bond_angstrom": 1.553, "share_of_its_oxygens_on_Si": 0.82, "share_of_its_oxygens_on_Hf": 0.24}, "Y": {"effective_coordination_number": 4.4, "oxygen_bond_angstrom": 2.208, "share_of_its_oxygens_on_Si": 0.89, "share_of_its_oxygens_on_Hf": 0.33}}, "Si_O_Si_bridges": 38, "oxygens_on_one_Si": 20, "O_O_bonds": 0}, "structure_from_the_learned_potentials": {"cell_angstrom": [10.5, 10.5, 28.0], "elements": "Si Si O O Si O Si O Si Si O O O O O O Si O O Si O O Si O O O O O Si O O O O Si O O Si Si O O Si O Si Si O O Si Si O O O O O O Si O O O O O O O Si O O Si O Si Si O O Si O O O Hf Hf O Hf Hf O Hf Hf O O O O O O Hf O O O O O O O O O Hf Hf O O O Hf Hf O O O Hf O O O O Hf O Hf O O Hf Hf O Hf Hf Hf Hf O O O O O Hf O Hf O O O O O Hf O O O Hf O O O Be O Y O Be Be O Be O Be O Be O Y", "tags": "10101111000111100010000110110000000110011110001110101001110001100001000111221222111212212211122122212112111212222121112212112121112222112121112211111111111111111", "positions_angstrom": [[2.37, 0.464, 13.99], [3.743, 7.962, 6.131], [8.414, 6.246, 12.174], [6.683, 7.696, 8.026], [9.896, 6.743, 11.698], [1.365, 7.924, 9.48], [5.528, 8.841, 11.398], [2.686, 5.638, 9.178], [7.82, 4.75, 7.184], [2.595, 2.684, 7.46], [5.491, 1.182, 6.297], [6.586, 4.642, 13.069], [6.589, 2.619, 14.916], [5.887, 9.186, 15.24], [6.209, 9.722, 10.195], [7.615, 5.301, 8.702], [2.109, 6.927, 8.44], [10.08, 1.79, 8.297], [6.342, 6.818, 10.45], [6.416, 6.373, 8.91], [4.412, 10.348, 8.259], [3.906, 3.559, 7.78], [4.159, 0.345, 6.723], [6.512, 8.142, 12.517], [4.079, 8.335, 11.025], [9.396, 4.462, 7.02], [3.237, 1.298, 12.812], [4.393, 1.007, 10.574], [6.806, 7.455, 6.414], [1.114, 6.364, 7.308], [6.284, 1.548, 8.794], [2.072, 2.208, 8.897], [2.573, 7.153, 5.279], [4.028, 4.717, 8.9], [5.128, 5.672, 8.248], [8.771, 3.609, 11.93], [10.421, 8.72, 9.4], [6.64, 1.864, 7.228], [7.368, 5.939, 6.158], [1.51, 1.562, 14.684], [10.322, 3.712, 11.704], [0.283, 7.552, 12.805], [8.862, 0.301, 14.652], [9.496, 8.738, 6.486], [3.752, 9.564, 5.831], [1.523, 3.654, 6.787], [4.698, 1.006, 12.153], [0.651, 1.51, 9.44], [4.211, 4.068, 10.356], [0.493, 5.216, 5.091], [3.102, 5.748, 12.759], [6.892, 3.44, 6.951], [9.913, 9.562, 14.671], [9.544, 8.254, 8.047], [1.056, 6.641, 5.716], [9.611, 7.936, 10.581], [0.387, 10.327, 9.661], [0.354, 2.503, 10.689], [3.296, 7.754, 7.695], [2.926, 1.389, 6.57], [8.011, 1.134, 6.831], [8.131, 0.441, 16.215], [5.901, 3.32, 13.656], [10.473, 7.84, 5.534], [5.292, 7.533, 5.798], [9.605, 1.288, 6.803], [10.063, 10.273, 6.421], [5.364, 0.389, 9.435], [0.107, 3.94, 6.083], [7.954, 8.522, 5.944], [10.096, 2.412, 5.694], [4.268, 8.942, 15.307], [9.456, 1.757, 14.333], [5.818, 0.71, 17.321], [1.874, 4.045, 21.092], [8.594, 0.544, 22.474], [7.098, 2.331, 16.761], [4.593, 7.55, 20.899], [3.347, 0.546, 22.483], [6.008, 2.296, 21.373], [3.432, 10.318, 15.054], [4.132, 5.745, 14.566], [1.869, 9.471, 17.678], [9.845, 4.048, 20.888], [0.546, 2.243, 19.162], [9.844, 0.547, 20.892], [4.643, 2.3, 22.85], [5.857, 9.405, 19.17], [4.593, 0.55, 20.896], [0.761, 5.796, 21.374], [6.264, 7.616, 17.471], [8.498, 2.131, 18.429], [5.282, 2.31, 19.352], [9.842, 7.548, 20.889], [1.874, 7.548, 21.094], [2.631, 3.623, 18.144], [9.892, 2.299, 22.848], [7.452, 9.297, 22.898], [7.451, 5.792, 22.903], [6.912, 9.503, 17.195], [6.008, 9.296, 21.376], [3.282, 9.199, 19.145], [4.346, 3.774, 13.973], [2.201, 2.297, 22.909], [9.886, 7.528, 18.77], [9.75, 0.542, 18.648], [2.668, 5.593, 15.777], [2.202, 9.297, 22.908], [0.549, 9.329, 19.296], [3.346, 7.547, 22.485], [7.123, 0.546, 21.082], [4.593, 4.054, 20.898], [1.873, 0.547, 21.095], [3.383, 6.05, 18.571], [0.76, 2.296, 21.377], [0.276, 4.212, 17.094], [6.776, 5.587, 17.245], [2.737, 0.96, 18.037], [9.892, 9.293, 22.848], [8.597, 7.543, 22.475], [9.529, 4.058, 18.513], [7.45, 2.294, 22.897], [4.49, 0.504, 18.853], [4.599, 7.658, 18.725], [0.76, 9.296, 21.377], [1.73, 5.503, 17.474], [7.124, 4.046, 21.083], [3.834, 7.83, 14.208], [5.804, 5.745, 19.18], [8.576, 6.074, 18.337], [7.12, 7.544, 21.09], [3.346, 4.046, 22.484], [9.892, 5.794, 22.845], [8.596, 4.044, 22.473], [0.47, 5.744, 19.261], [0.421, 0.223, 17.168], [4.643, 5.797, 22.86], [1.657, 9.674, 13.252], [2.2, 5.797, 22.904], [4.422, 4.13, 18.835], [5.641, 3.829, 17.304], [8.618, 9.207, 18.306], [4.645, 9.299, 22.854], [6.006, 5.794, 21.381], [0.163, 5.332, 11.257], [7.682, 10.362, 13.668], [8.129, 4.09, 16.933], [6.528, 9.434, 13.681], [0.924, 7.56, 17.405], [2.551, 7.749, 12.317], [5.833, 5.908, 15.553], [7.098, 6.953, 11.756], [0.264, 8.969, 13.623], [5.677, 2.217, 12.47], [1.88, 2.263, 18.286], [5.233, 10.057, 12.627], [7.925, 4.724, 12.419], [3.755, 8.538, 16.82], [0.334, 2.314, 14.088], [0.798, 3.424, 12.976], [3.044, 3.729, 12.12]]}, "structure_after_r2SCAN": {"cell_angstrom": [10.5, 10.5, 28.0], "elements": "Si Si O O Si O Si O Si Si O O O O O O Si O O Si O O Si O O O O O Si O O O O Si O O Si Si O O Si O Si Si O O Si Si O O O O O O Si O O O O O O O Si O O Si O Si Si O O Si O O O Hf Hf O Hf Hf O Hf Hf O O O O O O Hf O O O O O O O O O Hf Hf O O O Hf Hf O O O Hf O O O O Hf O Hf O O Hf Hf O Hf Hf Hf Hf O O O O O Hf O Hf O O O O O Hf O O O Hf O O O Be O Y O Be Be O Be O Be O Be O Y", "tags": "10101111000111100010000110110000000110011110001110101001110001100001000111221222111212212211122122212112111212222121112212112121112222112121112211111111111111111", "positions_angstrom": [[2.355, 0.49, 13.935], [3.743, 7.962, 6.131], [8.419, 6.253, 12.161], [6.683, 7.696, 8.026], [9.897, 6.751, 11.68], [1.362, 7.922, 9.481], [5.53, 8.837, 11.369], [2.685, 5.636, 9.179], [7.82, 4.75, 7.184], [2.595, 2.684, 7.46], [5.491, 1.182, 6.297], [6.56, 4.662, 12.96], [6.613, 2.685, 14.841], [5.88, 9.228, 15.169], [6.217, 9.728, 10.179], [7.615, 5.301, 8.702], [2.109, 6.927, 8.44], [10.08, 1.79, 8.297], [6.351, 6.822, 10.45], [6.416, 6.373, 8.91], [4.412, 10.348, 8.259], [3.906, 3.559, 7.78], [4.159, 0.345, 6.723], [6.533, 8.177, 12.497], [4.091, 8.313, 10.984], [9.396, 4.462, 7.02], [3.211, 1.32, 12.756], [4.378, 1.006, 10.541], [6.806, 7.455, 6.414], [1.114, 6.364, 7.308], [6.284, 1.548, 8.794], [2.072, 2.208, 8.897], [2.573, 7.153, 5.279], [4.028, 4.717, 8.9], [5.128, 5.672, 8.248], [8.766, 3.616, 11.88], [10.42, 8.724, 9.394], [6.64, 1.864, 7.228], [7.368, 5.939, 6.158], [1.51, 1.588, 14.644], [10.317, 3.722, 11.675], [0.277, 7.559, 12.789], [8.825, 0.361, 14.565], [9.496, 8.738, 6.486], [3.752, 9.564, 5.831], [1.523, 3.654, 6.787], [4.676, 1.016, 12.114], [0.655, 1.507, 9.436], [4.225, 4.067, 10.35], [0.493, 5.216, 5.091], [3.107, 5.772, 12.696], [6.892, 3.44, 6.951], [9.83, 9.583, 14.553], [9.544, 8.254, 8.047], [1.056, 6.641, 5.716], [9.606, 7.944, 10.572], [0.391, 10.326, 9.653], [0.362, 2.501, 10.682], [3.296, 7.754, 7.695], [2.926, 1.389, 6.57], [8.011, 1.134, 6.831], [8.116, 0.491, 16.14], [5.897, 3.344, 13.578], [10.473, 7.84, 5.534], [5.292, 7.533, 5.798], [9.605, 1.288, 6.803], [10.063, 10.273, 6.421], [5.367, 0.39, 9.425], [0.107, 3.94, 6.083], [7.954, 8.522, 5.944], [10.096, 2.412, 5.694], [4.267, 8.975, 15.231], [9.46, 1.804, 14.283], [5.796, 0.77, 17.233], [1.822, 4.109, 20.996], [8.542, 0.608, 22.378], [7.08, 2.387, 16.692], [4.54, 7.614, 20.802], [3.295, 0.61, 22.387], [5.956, 2.36, 21.277], [3.43, 10.348, 14.982], [4.162, 5.776, 14.475], [1.855, 9.519, 17.598], [9.792, 4.112, 20.792], [0.528, 2.3, 19.057], [9.791, 0.611, 20.796], [4.591, 2.364, 22.754], [5.824, 9.47, 19.075], [4.541, 0.614, 20.8], [0.708, 5.86, 21.278], [6.256, 7.672, 17.396], [8.478, 2.188, 18.345], [5.267, 2.374, 19.255], [9.79, 7.611, 20.792], [1.821, 7.612, 20.997], [2.605, 3.684, 18.069], [9.839, 2.363, 22.752], [7.399, 9.361, 22.801], [7.398, 5.856, 22.806], [6.891, 9.559, 17.119], [5.956, 9.36, 21.28], [3.26, 9.26, 19.06], [4.348, 3.792, 13.919], [2.148, 2.36, 22.813], [9.86, 7.592, 18.67], [9.732, 0.599, 18.541], [2.728, 5.64, 15.721], [2.149, 9.361, 22.812], [0.525, 9.392, 19.199], [3.293, 7.61, 22.389], [7.07, 0.61, 20.986], [4.541, 4.118, 20.802], [1.821, 0.61, 20.999], [3.357, 6.109, 18.494], [0.708, 2.36, 21.281], [0.26, 4.276, 16.991], [6.764, 5.649, 17.155], [2.71, 1.023, 17.951], [9.84, 9.356, 22.752], [8.544, 7.607, 22.378], [9.514, 4.121, 18.411], [7.397, 2.358, 22.801], [4.462, 0.574, 18.757], [4.577, 7.713, 18.628], [0.707, 9.36, 21.28], [1.718, 5.564, 17.381], [7.071, 4.11, 20.987], [3.837, 7.857, 14.139], [5.772, 5.808, 19.088], [8.561, 6.144, 18.231], [7.067, 7.608, 20.994], [3.293, 4.11, 22.388], [9.84, 5.858, 22.749], [8.544, 4.108, 22.377], [0.44, 5.804, 19.166], [0.405, 0.262, 17.068], [4.59, 5.861, 22.764], [1.636, 9.698, 13.209], [2.148, 5.861, 22.808], [4.397, 4.196, 18.742], [5.626, 3.894, 17.218], [8.601, 9.259, 18.218], [4.592, 9.363, 22.758], [5.954, 5.858, 21.285], [0.161, 5.345, 11.23], [7.617, 10.486, 13.594], [8.112, 4.146, 16.852], [6.51, 9.5, 13.622], [0.907, 7.615, 17.312], [2.539, 7.762, 12.258], [5.867, 5.968, 15.441], [7.105, 6.968, 11.756], [0.246, 8.991, 13.56], [5.672, 2.208, 12.43], [1.856, 2.325, 18.181], [5.19, 10.059, 12.587], [7.921, 4.736, 12.351], [3.756, 8.581, 16.743], [0.34, 2.348, 14.056], [0.791, 3.458, 12.952], [3.016, 3.75, 12.076]]}, "run_times": ["melt and quench of 2 cells with the learned potential PET-MAD, 64 runs (161 atoms): 2,073 to 7,025 s each on 4 vCPUs (AMD EPYC, Intel Xeon).", "r²SCAN relaxation, 128 runs (161 atoms): 112 to 794 s each on 16 vCPUs (AMD EPYC, Intel Xeon).", "HSE06 single point, 4 runs (161 atoms): 350 to 705 s each on 16 vCPUs (AMD EPYC, Intel Xeon)."]}